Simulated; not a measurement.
{"formula": "Eu2AmMoO6", "space_group": "P-1", "property": "electric field gradients and quadrupole couplings", "method": {"name": "r²SCAN+U (U = 2.7 eV on Mo)", "program": "dft", "known_error": "In our tests on 74 crystals, none a known magnet or with a U, 83 quadrupole couplings lay typically 10% from the measured ones, but small ones can be far off, and in four salts with nearly degenerate d orbitals Fe's Mössbauer splittings were mostly 1.6 to 3 times too large."}, "notes": ["The gradients are for atoms at rest. Vzz is the tensor's principal value of largest size. A coupling is the size of eQVzz/h, for the isotope's tabulated quadrupole moment Q (Stone, IAEA, INDC(NDS)-0833, 2021). A site's number counts its element's sites in the structure's order.", "Spin–orbit coupling is left out, which can move the gradients at and beside Eu and Am. In our tests it moved some heavy elements' by next to nothing, and Bi's in Bi₂Se₃ by over half.", "The gradients are those of the magnetic state, whose order, uneven filling of the orbitals or slight distortion can give a site a gradient or an asymmetry that the structure's symmetry forbids. Where it makes a site's atoms differ, the largest is given. An NQR line leaves out the hyperfine field of that order, which would split it.", "The remaining notes are on the crystal's structure and ground state.", "Nearly all the compounds of Am from which the hull is built are copies of like elements' compounds, so a missing competing phase is likelier than usual.", "r²SCAN can make the volume of a compound of divalent Eu 5% too small.", "A partly filled 5f shell has several states in r²SCAN, and a calculation can end in one that is up to 0.1 eV per atom above the lowest, with another gap and another ranking of the magnetic orders. In our tests against measurement, r²SCAN bound trivalent americium too weakly, by about 0.8 eV for each Am atom, and tetravalent by 0.4. So it can make americium divalent where it really isn't.", "The ground state's moments on americium are the spins alone, without the orbital moments that spin–orbit coupling brings. In trivalent americium, the usual kind, the orbital moment cancels the spin, so americium may really have no moment.", "r²SCAN+U can choose the wrong magnetic order, or give one to a crystal that really has none.", "With a U, an order of the d orbitals can distort a crystal far more than it really does."], "caution": "Some of these results are doubtful; see the notes after them.", "structure": {"cell": {"a": 5.733, "b": 5.825, "c": 5.902, "alpha": 90.69, "beta": 118.99, "gamma": 119.18}, "sites": [["Eu", "2i", 0.4879, 0.2597, 0.7193], ["Am", "1a", 0, 0, 0], ["Mo", "1g", 0, 0.5, 0.5], ["O", "2i", 0.1398, 0.8166, 0.3502], ["O", "2i", 0.1431, 0.3337, 0.3226], ["O", "2i", 0.4584, 0.711, 0.8461]], "relaxed_in": "r²SCAN+U (U = 2.7 eV on Mo)", "starting_structure": "a guess, made by putting other elements into another crystal's structure, with its cell estimated from like compounds, by learned potentials and a fit to DFT's volumes"}, "values": {"sites": {"Eu": {"Vzz_1e21_V_per_m2": null}, "Am": {"Vzz_1e21_V_per_m2": null}, "Mo": {"Vzz_1e21_V_per_m2": -8.92, "asymmetry": 0.33, "isotope": "95Mo", "quadrupole_coupling_size_MHz": 4.74, "highest_NQR_line_MHz": 1.39}, "O1": {"Vzz_1e21_V_per_m2": 1.12, "asymmetry": 0.89, "Vzz_axis": "at 19° to its shortest bond (to Mo)", "isotope": "17O", "quadrupole_coupling_size_MHz": 0.696, "highest_NQR_line_MHz": 0.187}, "O2": {"Vzz_1e21_V_per_m2": 2.21, "asymmetry": 0.21, "Vzz_axis": "towards a neighbouring Mo", "isotope": "17O", "quadrupole_coupling_size_MHz": 1.37, "highest_NQR_line_MHz": 0.408}, "O3": {"Vzz_1e21_V_per_m2": -2.14, "asymmetry": 0.6, "Vzz_axis": "at 86° to its shortest bond (to Mo)", "isotope": "17O", "quadrupole_coupling_size_MHz": 1.32, "highest_NQR_line_MHz": 0.374}}}, "ground_state": {"method": "r²SCAN+U", "program": "dft", "energy_above_hull_meV_per_atom": 76, "magnetic_order": "ferromagnetic"}, "notes_on_the_results": {"notes": ["In 10²¹ V/m², Vzz comes out as −13.0 (asymmetry 0.93) at Eu. That isn't given as a value, since the f shell isn't half full, and this calculation can't be relied on for which of its orbitals are filled.", "In 10²¹ V/m², Vzz comes out as −31.8 (asymmetry 0.96) at Am. That isn't given as a value, since the f shell may be partly filled, and this calculation can't be relied on for which of its orbitals are filled.", "By Löwdin's projections, O1's p orbital along the axis of Vzz holds 1.62 electrons, and the two across it 1.65 each on average; O2's p orbital along the axis of Vzz holds 1.59 electrons, and the two across it 1.66 each on average; O3's p orbital along the axis of Vzz holds 1.67 electrons, and the two across it 1.63 each on average. These counts move charge from anions to cations, so they compare only between sites with like neighbours, and to about 0.03 electron. In our tests an imbalance of under 0.2 electron followed the gradient poorly.", "At Mo, a coarser mesh of k-points may change the gradient by up to a quarter, or by 0.04 × 10²¹ V/m² where it is small.", "Where the asymmetry is near 1, Vzz's sign and axis say little.", "The remaining notes are on the crystal's structure and ground state.", "The crystal's relaxation began in space group I4/m with 10 atoms in the primitive cell, and didn't keep that symmetry.", "One compound that might be among its lowest competing phases, Eu₄Mo₄O₁₁ (from the Materials Project, space group Pbam, with 76 atoms in its primitive cell), went uncalculated, so the energy above the hull may be too low.", "The electrons with a U may settle in several states, and this is the lowest that a search found in this cell.", "r²SCAN puts europium's filled 4f states too high, which often closes a gap, and then makes its magnetic order unreliable. In that functional the crystal's electrons nearly fill whole bands, so the real one may well be a semiconductor. r²SCAN puts the filled 5f levels of americium too high and the empty ones too low, which can close a gap, and then makes its magnetic order unreliable."]}, "run_times": {"this_property": ["r²SCAN+U single point with electric field gradients (10 atoms, 14×14×14 k-mesh, spin-polarised): 7.5 min on 32 vCPUs (Intel Xeon).", "r²SCAN+U single point with electric field gradients (10 atoms, 11×11×11 k-mesh, spin-polarised): 4.8 min on 16 vCPUs (Intel Xeon).", "r²SCAN+U single point (10 atoms, 720 k-points, spin-polarised): 5.0 min on 16 vCPUs (Intel Xeon).", "Together these used 6.6 vCPU-hours."]}}